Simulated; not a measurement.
{"formula": "Ta4BSe5", "space_group": "C2/m", "property": "optical response and colour of a metal", "method": {"name": "r²SCAN", "program": "dft", "known_error": "In our tests on 21 metals, its reflectance near 633 nm missed the measured one by 4 percentage points in the median, but by 19 to 28 in copper, TiN and AuAl₂, and in an earlier test by 38 in VN."}, "notes": ["The spectrum is that of independent particles, without local fields or spin–orbit coupling. The free electrons' damping isn't calculated, but taken as 0.1 eV. The transitions between bands are smeared by 0.1 eV, and their lifetimes, which would smooth peaks and dips, are left out.", "A reflectance is a flat surface's at normal incidence, and the colour is that of its mirror reflection in daylight. They and ε are means over polarisations. The film is free-standing and has that mean ε, and the sunlight is AM1.5G. The sphere is far smaller than the wavelength, and a value for a range is a mean over photon energy.", "The lowest plasmon is taken as the first energy at which ε₁ rises through zero with an ε₂ under 2, or under 5 if that zero is sharp. The strongest peak of energy loss can lie far higher. Over 8 eV ε₁ often grazes zero, so the plasmon can be many eV wide, and another zero could have counted. Its energy hasn't been tested against measurement."], "values": {"unscreened_plasma_energy_of_free_electrons_eV": 2.3, "least_unscreened_plasma_energy_over_polarisations_eV": 0.81, "polarisation_of_plasmon_and_onset": "in the direction in which the crystal conducts best", "lowest_plasmon_eV": 21.45, "interband_onset_eV": null, "reflectance_percent": {"450 nm": 39, "550 nm": 47, "633 nm": 46, "650 nm": 46}, "permittivity_at_633_nm": {"ε1": 12, "ε2": 16}, "interband_ε2": {"0.5 eV": 14, "0.75 eV": 5.8, "1 eV": 4.8, "1.25 eV": 8.9, "1.5 eV": 12, "2 eV": 16, "3 eV": 9.3, "5 eV": 11}, "colour_CIELAB": {"L*": 74, "a*": -3, "b*": 8, "C*": 9}, "sunlight_absorbed_by_an_opaque_piece_percent": 57, "daylight_through_a_10_nm_film_percent": 27, "width_of_hyperbolic_range_eV": 0.5, "absorption_of_a_small_sphere_in_water_um2_per_um3": {"400 to 700 nm": 14, "700 to 1350 nm": 3.8}, "mean_interband_ε2_from_800_to_2500_nm": 8.1}, "structure": {"cell": {"a": 16.02, "b": 3.472, "c": 7.222, "beta": 102.85}, "sites": [["Ta", "4i", 0.1379, 0, 0.0707], ["Ta", "4i", 0.4989, 0, 0.2053], ["B", "2a", 0, 0, 0], ["Se", "2c", 0, 0, 0.5], ["Se", "4i", 0.3295, 0, 0.17], ["Se", "4i", 0.3371, 0, 0.6617]], "relaxed_in": "r²SCAN", "starting_structure": "a calculated one from the Alexandria database"}, "ground_state": {"method": "r²SCAN", "program": "dft", "energy_above_hull_meV_per_atom": 0, "magnetic_order": "none"}, "notes_on_the_results": {"notes": ["The free electrons' plasma energy is 2.30 eV (3.7 along b, 1.4 at 17° from c and 0.8 at 30° from a). The plasmon is given for light polarised in the direction in which the crystal conducts best. That polarisation's ε₁ first rises through zero at 1.01 eV, but with an ε₂ of 7.5 that is too damped to count as a plasmon. The lowest zero that is sharp, or has little loss, is the plasmon at 21.45 eV.", "Up to 8 eV, the mean ε₂ of the transitions between bands has local peaks of 17 at 2.2 eV and 11 at 5.0 eV. For light polarised in the direction in which the crystal conducts best, the ε₂ of the transitions between bands is already over 1 at 0.3 eV, the lowest energy that is looked at, so no onset is given. A clear window, in which it stays under 1 just above the plasmon, is looked for only where the plasmon lies under 5 eV.", "At 633 nm, depending on the polarisation, the reflectance runs from 42 to 49%, a contrast of 7 points.", "The absorption of a small sphere of it in water has no strong, clear peak between 0.5 and 5 eV, but rises to 32 μm² per μm³ by 5 eV. The sphere's plasmon needs ε₁ near −3.5 and a small ε₂.", "From 0.32 eV to 0.82 eV the crystal is hyperbolic: ε₁ is negative for one polarisation and positive for another, and in both larger in size than ε₂. The loss matters least at 0.68 eV, where ε is −24 + 16i along b and 16 + 4.6i at 37° from c. Its lower end is set by the positive ε₁, and just beyond it ε is 14 + 14i at 30° from a. Its upper end is set by the negative ε₁, and just beyond it ε is −9.6 + 9.9i along b."]}, "run_times": {"this_property": ["r²SCAN single point with independent-particle optics (10 atoms, 360 k-points, 180-point k-mesh for the optics, 146 bands, k·p interpolation between the k-points): 42 s on 16 vCPUs (AMD EPYC)."]}}